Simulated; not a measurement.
{"title": "Diffusion of Pt through ordered TiTaN₂, by N vacancies", "series": ["Guests in ordered TiTaN₂, on the N site", "Pt in conducting nitrides, on a non-metal's site"], "method": "Plane-wave PAW DFT in our DFT code, in a neutral periodic cell of the ideal crystal, of fixed size, at 0 K, with no zero-point energy or spin–orbit coupling. The learned potential PET-OMat-S 1.0 proposed starting structures, and gives none of the values. r²SCAN relaxed them with quicker settings: a 2×2×2 k-mesh, a smearing of 0.2 eV, coarser grids, larger cores for a host's late metals, and plane waves that fade out around 390 eV. r²SCAN's energies are single points at those structures, on a 6×6×6 mesh (interpolated from a coarser one) with that cutoff at 570 eV and a search for lower electronic and magnetic states, and are extrapolated from a smearing of 0.1 eV to none. PBEsol, RPBE and optB86b-vdW gave single points on the coarse mesh, with spin only where r²SCAN has moments and with those structures stretched to each one's own lattice, and take r²SCAN's correction for the mesh. Tantalum has 13 valence electrons.", "search": "The potential found 21 forms and tried 90 paths between them. r²SCAN then made 24 relaxations, screened the saddles that could matter by single points, and made 31 climbing-image elastic bands, from bent starts. No saddle's vibrations were calculated. The search allows one vacancy, within 5.5 Å of the guest, and at most one host atom on a wrong site, so it leaves out clusters of vacancies. This is diffusion through the perfect lattice, while in a real film grain boundaries are often much faster.", "definitions": "The migration barrier is the highest saddle of the lowest path found on which the guest can travel without end, over the defect's lowest form. The pair has to travel as a whole, so the vacancy must also get round the guest, or leave it and come back. A binding energy is positive where the two attract. The activation energies are the highest saddle over the lone guest on its site, with and without the cost of making the vacancy, and hold at low temperature while few guests are paired. But where a vacancy costs less than the binding energy, most guests on these sites are paired in equilibrium, so the one with equilibrium vacancies counts from the pair, and equals the migration barrier. Clusters aren't allowed for. A guest that prefers another sort of site has to pay that difference too. A removed host atom joins its own pure element (hexagonal close-packed Ti; body-centred cubic Ta; N₂ gas), so energies for different sites aren't for one equilibrium. A relaxation volume is by how much the defect would swell the crystal at a fixed shape (which the bulk modulus also assumes), and directions are on the conventional cell's three axes.", "known_errors": "Against measurements, the main method's activation energies with equilibrium vacancies, taken at a pure element's chemical potential or midway between the two and not at these records' narrower limits, were 51% off on average (2.25 eV, and at worst 101% too high, for Mo in MoSi₂) for 10 cases in TiC, ZrC, NbC, NiAl, MoSi₂, TiSi₂, CoSi₂ and TiN, and 9 were too high. That misses our mark for the values. The other functionals erred alike. The cell's size and the search's limits explain a part. The rest, which wasn't tested, is probably that real samples are off stoichiometry, and diffuse by clusters of defects or along boundaries. So diffusion in a real film may be many decades faster. The barrier wasn't checked apart from the other terms. In tests, a final mesh 1.6 times as dense moved 9 barriers by 0.01 eV on average (0.4% of their size, and 0.03 eV at most), and 21 vacancies' formation energies by 0.03 eV on average (1.4% of their size, and 0.13 eV at most). Cells of twice the size moved 14 barriers by 0.09 eV on average (3.0% of their size, and 0.39 eV at most), and 12 vacancies' formation energies by 0.07 eV on average (2.3% of their size, and 0.29 eV at most). VASP in our DFT code's place moved 7 barriers by 0.01 eV on average (0.3% of their size, and 0.02 eV at most), and 4 vacancies' formation energies by 0.01 eV on average (0.3% of their size, and 0.02 eV at most). The search can miss a lower path or form. Of 53 routes that a test searched again, twice as hard and with other potentials, 4 ended with a saddle or a resting form over 0.1 eV lower, and 2 with one that much higher, by up to 23% of the barrier. Binding energies are less sure in proportion. The denser mesh moved 7 of them by 0.03 eV on average (9% of their size, and 0.06 eV at most), and the larger cells moved 10 by 0.04 eV (10%, and 0.14 eV at most).", "host": {"name": "ordered TiTaN₂", "structure": "rock salt with its two metals in the γ-LiFeO₂ order, as a model of the random alloy", "space_group": "I4_1/amd (141)", "r²SCAN lattice constants, Å": [4.319, 4.319, 8.647], "r²SCAN bulk modulus, GPa": 322, "supercell": "128 sites, at least 12.22 Å from their images", "formation energy, eV per atom": {"r²SCAN": -1.5, "PBEsol": -1.53, "RPBE": -1.12, "optB86b-vdW": -1.53}, "r²SCAN mean Bader charges, e": {"Ti": 1.74, "Ta": 2.06, "N": -1.9}}, "values": {"migration barrier, eV": {"r²SCAN": 2.71, "PBEsol": 2.94, "RPBE": 2.55, "optB86b-vdW": 2.88}, "vacancy's formation energy, eV": {"against pure N": {"r²SCAN": 1.84, "PBEsol": 2.62, "RPBE": 1.51, "optB86b-vdW": 2.46}}, "activation energy with equilibrium vacancies, eV": {"against pure N": {"r²SCAN": 4.3, "PBEsol": 4.88, "RPBE": 3.63, "optB86b-vdW": 4.77}}, "binding energy of the lowest pair, eV": {"r²SCAN": 0.25, "PBEsol": 0.69, "RPBE": 0.43, "optB86b-vdW": 0.56}, "activation energy at a fixed concentration of vacancies, eV": {"r²SCAN": 2.47, "PBEsol": 2.26, "RPBE": 2.12, "optB86b-vdW": 2.32}, "r²SCAN binding energy of a pair 5.29 Å apart, partly with the quicker settings, eV": -0.02, "the path's highest hop that moves the guest": {"in which": "the guest moves 2.18 Å", "its top over the lowest pair, eV": {"r²SCAN": 1.97, "PBEsol": 1.99, "RPBE": 1.84, "optB86b-vdW": 2.04}}, "directions": "That barrier is for travel along [0 1 0] or any equivalent. A vacancy that goes further than 5.5 Å from the guest wasn't tried, and might open more directions at that barrier.", "migration barrier in all three dimensions (an upper bound), eV": {"r²SCAN": 2.82, "PBEsol": 3.01, "RPBE": 2.63, "optB86b-vdW": 2.95}, "agreement": "r²SCAN, PBEsol, RPBE and optB86b-vdW put the migration barrier from 2.55 to 2.94 eV, a spread of 14% of r²SCAN's value."}, "rates": {"about": "Each is log₁₀ of a rate in s⁻¹, as ν exp(−E/kT) with that functional's energy. ν is 9.2 THz, the frequency in a sine-shaped well of the limiting hop's r²SCAN height, length and mass. That leaves out the entropy and the number of equivalent hops, which can add two or more decades, and an error of 0.1 eV is 0.75 decades at 400 °C.", "one pair's passages over the highest saddle": {"100 °C": {"r²SCAN": -23.7, "PBEsol": -26.8, "RPBE": -21.5, "optB86b-vdW": -25.9}, "400 °C": {"r²SCAN": -7.4, "PBEsol": -9.1, "RPBE": -6.2, "optB86b-vdW": -8.6}, "800 °C": {"r²SCAN": 0.2, "PBEsol": -0.9, "RPBE": 1.0, "optB86b-vdW": -0.5}}}, "the lowest form, in r²SCAN": {"form": "The guest is on a site of N, 0.42 Å from its centre. Empty site: N (2.6 Å from the guest).", "guest's nearest atoms' distances, Å": {"Ti": [2.3, 2.32, 2.63], "Ta": [2.47, 2.47, 2.65], "N": [2.92, 2.93, 2.93, 2.93]}, "guest's Bader charge, e": -1.66, "guest's Bader volume, Å³": 19.7, "guest's moment, μB": 0.0, "relaxation volume, Å³": 14.5, "atoms around the guest (x y z from it, Å)": "Ti 0.00 0.48 2.25; Ti 0.00 -2.26 -0.53; Ta -2.40 0.36 -0.42; Ta 2.40 0.37 -0.42; Ti 0.00 2.61 -0.36; Ta 0.00 0.36 -2.63; N 2.21 0.33 1.89; N -2.21 0.33 1.89; N -2.21 -1.89 -0.38; N 2.21 -1.89 -0.38; Ta -1.84 -1.80 1.77; Ta 1.85 -1.80 1.77; N 0.00 2.51 1.87; N 0.00 -1.89 -2.53; N -2.16 2.47 -0.32; N 2.15 2.47 -0.32; N -2.14 0.28 -2.54; N 2.14 0.28 -2.54; N 0.00 2.48 -2.44"}, "the highest saddle, in r²SCAN": {"on a hop in which": "an atom of N moves 3.15 Å", "that atom's nearest atoms' distances, Å": {"Ti": [1.86, 2.11], "Ta": [1.92, 2.32, 2.39]}, "guest's nearest atoms' distances, Å": {"Ti": [2.36, 2.4, 2.45], "Ta": [2.45, 2.46, 2.55], "N": [2.93, 3.0, 3.01, 3.01]}, "guest's Bader charge, e": -1.43, "guest's Bader volume, Å³": 18.8, "guest's moment, μB": 0.0, "relaxation volume, Å³": 19.1, "atoms around the guest (x y z from it, Å)": "Ti 0.13 0.18 2.34; Ti 0.04 -2.39 -0.16; Ta -2.44 0.05 -0.16; Ti -0.01 2.43 -0.28; Ta 2.44 0.06 -0.31; Ta -0.06 -0.03 -2.54; N 0.16 -2.11 2.02; N -2.15 0.19 2.08; N -0.05 2.27 1.97; N 2.24 0.00 2.01; N -2.18 -2.15 -0.22; N 2.22 -2.13 -0.15; N 2.17 2.20 -0.15; N -2.19 2.22 -0.16; N 0.03 -2.17 -2.28; N -2.18 0.06 -2.32; N 0.02 2.17 -2.34; N 2.13 0.02 -2.40; Ta -1.90 -1.85 1.91"}, "path": {"about": "Energies here are r²SCAN's with the quicker settings, over form A, which is the lowest with the final ones. These hops can be repeated without end, and each round advances the guest by 2.16 Å along [0 1 0] on average.", "forms": {"A": {"energy, eV": 0.0, "form": "The guest is on a site of N, 0.42 Å from its centre. Empty site: N (2.6 Å from the guest)."}, "B": {"energy, eV": -0.05, "form": "The guest is on a site of N, 0.1 Å from its centre. Empty site: N (4.3 Å from the guest)."}, "C": {"energy, eV": 1.41, "form": "The guest is on a site of N, 0.23 Å from its centre. Empty or shared sites: N (4.1 Å from the guest), N (5.1 Å from the guest). An atom of N (4.4 Å from the guest) lies off the sites, 1.88 Å from an atom of Ti."}, "D": {"energy, eV": 0.29, "form": "The guest is on a site of N, 0.08 Å from its centre. Empty site: N (5.2 Å from the guest)."}, "E": {"energy, eV": 0.35, "form": "The guest is on a site of N, 0.09 Å from its centre. Empty site: N (5.3 Å from the guest)."}, "F": {"energy, eV": 2.43, "form": "The guest is on a site of N, 0.34 Å from its centre. Empty or shared sites: N (4.0 Å from the guest), N (5.0 Å from the guest). An atom of N (4.3 Å from the guest) lies off the sites, 1.85 Å from an atom of Ti."}, "G": {"energy, eV": 0.37, "form": "The guest is on a site of N, 0.12 Å from its centre. Empty site: N (4.3 Å from the guest)."}}, "hops": [{"from": "B", "to": "C", "in which": "an atom of N moves 1.59 Å", "top, eV": 1.65}, {"from": "C", "to": "D", "in which": "an atom of N moves 1.58 Å", "top, eV": 1.76}, {"from": "D", "to": "E", "in which": "an atom of N moves 3.15 Å", "top, eV": 2.72}, {"from": "E", "to": "F", "in which": "an atom of N moves 1.64 Å", "top, eV": 2.69}, {"from": "F", "to": "G", "in which": "an atom of N moves 1.52 Å", "top, eV": 2.52}, {"from": "G", "to": "A", "in which": "an atom of N moves 3.24 Å", "top, eV": 2.59}, {"from": "A", "to": "A", "in which": "the guest moves 2.18 Å", "top, eV": 1.89}, {"from": "A", "to": "G", "in which": "an atom of N moves 3.24 Å", "top, eV": 2.59}, {"from": "G", "to": "F", "in which": "an atom of N moves 1.52 Å", "top, eV": 2.52}, {"from": "F", "to": "E", "in which": "an atom of N moves 1.64 Å", "top, eV": 2.69}, {"from": "E", "to": "D", "in which": "an atom of N moves 3.15 Å", "top, eV": 2.72}, {"from": "D", "to": "C", "in which": "an atom of N moves 1.58 Å", "top, eV": 1.76}, {"from": "C", "to": "B", "in which": "an atom of N moves 1.59 Å", "top, eV": 1.65}]}, "run_times": ["r²SCAN relaxation of the perfect supercell, in our DFT code (128 atoms): 82 s on 16 vCPUs (AMD EPYC).", "r²SCAN single points at the full cutoff, on the fine mesh with a search for lower electronic states, and on the coarse mesh, in our DFT code, 13 runs (127 to 128 atoms): 49 to 73 s each on one H100.", "single points in PBEsol, RPBE, optB86b-vdW, in our DFT code, 4 runs (127 to 128 atoms): 12 to 76 s each on one H100.", "relaxations of a reference crystal or molecule in each functional, in our DFT code, 10 runs (1 to 8 atoms): 7 to 152 s each on 8 vCPUs (AMD EPYC).", "a search for forms and paths with the learned potential PET-OMat-S 1.0, which only proposes structures (127 atoms): 1,989 s on 8 vCPUs (AMD EPYC).", "a stretch of the search for the lowest path, which is many r²SCAN relaxations and elastic bands, in our DFT code (127 atoms): 763 s on one H100.", "a search for single sites' forms with the learned potential PET-OMat-S 1.0, which only proposes structures, 2 runs (127 to 128 atoms): 62 to 426 s each on 4 vCPUs (AMD EPYC, Intel Xeon).", "r²SCAN relaxations of one site, in our DFT code, 2 runs (127 to 128 atoms): 82 to 265 s each on 8 vCPUs (AMD EPYC)."]}